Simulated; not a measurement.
{"formula": "MgInF3", "space_group": "Pm-3m", "property": "band gap under pressure", "method": {"name": "r²SCAN, from cells of slightly less and more volume with the shape and atoms relaxed, at 0 K", "program": "dft", "known_error": "In our tests of r²SCAN on nine mostly stiff crystals without moments, the gap's dE/d ln V was on average 1.0 eV from the measured one and its dE/dP 7 meV per GPa, though a soft crystal's error per GPa can be many times that."}, "notes": ["The remaining notes are on the crystal's structure and ground state.", "The gap of a halide in r²SCAN is typically 25 to 35% too narrow, by our tests."], "structure": {"cell": {"a": 4.073}, "sites": [["Mg", "1a", 0, 0, 0], ["In", "1b", 0.5, 0.5, 0.5], ["F", "3d", 0.5, 0, 0]], "relaxed_in": "r²SCAN", "starting_structure": "a calculated one from the Alexandria database"}, "values": {"gap_slope_with_pressure_meV_per_GPa": -26.8, "gap_slope_with_log_volume_eV": 2.1, "least_direct_gap_slope_with_log_volume_eV": 1.48, "hydrostatic_bulk_modulus_GPa": 78.3}, "ground_state": {"method": "r²SCAN", "program": "dft", "energy_above_hull_meV_per_atom": 95, "band_gap_eV": 3.15, "magnetic_order": "none"}, "notes_on_the_results": {"notes": ["With 2% less and more volume (steps of 0.02 in ln V), and the shape and atoms relaxed, the pressure changes by +1.64 and −1.50 GPa, which is a bulk modulus of 78.3 GPa.", "The r²SCAN gap changes by −42 meV when squeezed and by +42 meV when stretched, so dE/d ln V is 2.10 eV and dE/dP is −26.8 meV per GPa.", "The least direct gap changes by −30 meV when squeezed and by +29 meV when stretched, so its dE/d ln V is 1.48 eV and its dE/dP is −18.9 meV per GPa."]}, "run_times": {"this_property": ["r²SCAN relaxation in a fixed cell, 3 runs (5 atoms, 9×9×9 k-mesh, 1 step): 5 s each on 4 vCPUs (Intel Xeon), summing to 15 s.", "r²SCAN single point with band energies, 3 runs (5 atoms, 128 k-points, bands at 21 k-points): 3 to 6 s each on 4 vCPUs (Intel Xeon), summing to 15 s.", "Together these used 2.0 vCPU-minutes."]}}